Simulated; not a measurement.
{"series": "Pd adatoms at steps of Au", "what_changes": "the step", "about": "These values are gathered from the members' own records, and the series may have further members that aren't given here. A pair of members is compared in the methods that have both. The methods disagree on it if two put it in opposite orders, each by more than any stated margin, and it's otherwise too close to tell if one is within that margin. Signs are counted likewise. A percentage is null where the mean size is within the margin. Agreement between methods doesn't show that they're right.", "quantities": [{"quantity": "barrier for hopping along the step's foot, in eV", "methods_and_checks": ["Plane-wave PAW in the DFT code. Sites and paths were searched on a learned potential that was corrected to each member's first method, and were converged in every semilocal one, while any hybrid's values are single points. The steps lie only four to six rows apart, and wider terraces weren't tried. That, the slab's thinness and its k-mesh can each move a small value by a large part of itself. A barrier for hopping is the highest saddle on the lowest route that was found from the adatom's lowest site to a copy of it, less that site's energy. Against 5 measured barriers along steps, r²SCAN+rVV10's median error is 35% (0.27 eV), and against 10 measured Ehrlich–Schwoebel barriers it is 0.15 eV (120% of their mean size), with 0.68 eV the worst. PBEsol's are 39% and 136%, and RPBE's 30% and 98%. Always guessing the median measured value would err by 18% and 0.05 eV (44%), so both miss our marks. It was noticed afterwards that one measured descent probably counts from a trap at the step's brink. Counted so, r²SCAN+rVV10's median error falls to 0.10 eV (85%), which still misses. Real steps have kinks, at which descent can be easier."], "members": [{"member": "a B step (with a triangular microfacet) of Au(111)", "r²SCAN+rVV10": 0.448, "PBEsol": 0.476, "RPBE": 0.338}, {"member": "a close-packed step of Au(100)", "r²SCAN+rVV10": 0.514, "PBEsol": 0.56, "RPBE": 0.421}, {"member": "an A step (with a square microfacet) of Au(111)", "r²SCAN+rVV10": 0.592, "PBEsol": 0.649, "RPBE": 0.519}], "agreement": {"margin": 0.02, "all methods": {"on_each_member's_sign": {"agree": 3, "disagree": 0}, "on_each_pair's_order": {"agree": 3, "disagree": 0}}, "PBEsol against r²SCAN+rVV10": {"on_each_member's_sign": {"agree": 3, "disagree": 0}, "on_each_pair's_order": {"agree": 3, "disagree": 0}, "mean_difference": 0.0437, "mean_absolute_difference_as_percent_of_the_mean_size": 8.4, "mean_absolute_difference_in_changes_between_members_as_percent_of_their_mean_size": 20.1}, "RPBE against r²SCAN+rVV10": {"on_each_member's_sign": {"agree": 3, "disagree": 0}, "on_each_pair's_order": {"agree": 3, "disagree": 0}, "mean_difference": -0.092, "mean_absolute_difference_as_percent_of_the_mean_size": 17.8, "mean_absolute_difference_in_changes_between_members_as_percent_of_their_mean_size": 25.7}}}, {"quantity": "Ehrlich–Schwoebel barrier, by a hop, in eV", "methods_and_checks": ["Plane-wave PAW in the DFT code. Sites and paths were searched on a learned potential that was corrected to each member's first method, and were converged in every semilocal one, while any hybrid's values are single points. The steps lie only four to six rows apart, and wider terraces weren't tried. That, the slab's thinness and its k-mesh can each move a small value by a large part of itself. An Ehrlich–Schwoebel barrier is the descent's saddle less that of the terrace's hop. Against 5 measured barriers along steps, r²SCAN+rVV10's median error is 35% (0.27 eV), and against 10 measured Ehrlich–Schwoebel barriers it is 0.15 eV (120% of their mean size), with 0.68 eV the worst. PBEsol's are 39% and 136%, and RPBE's 30% and 98%. Always guessing the median measured value would err by 18% and 0.05 eV (44%), so both miss our marks. It was noticed afterwards that one measured descent probably counts from a trap at the step's brink. Counted so, r²SCAN+rVV10's median error falls to 0.10 eV (85%), which still misses. Real steps have kinks, at which descent can be easier."], "members": [{"member": "a B step (with a triangular microfacet) of Au(111)", "r²SCAN+rVV10": 0.448, "PBEsol": 0.421, "RPBE": 0.306}, {"member": "a close-packed step of Au(100)", "r²SCAN+rVV10": 0.211, "PBEsol": 0.193, "RPBE": 0.084}, {"member": "an A step (with a square microfacet) of Au(111)", "r²SCAN+rVV10": 0.373, "PBEsol": 0.368, "RPBE": 0.25}], "agreement": {"margin": 0.02, "all methods": {"on_each_member's_sign": {"agree": 3, "disagree": 0}, "on_each_pair's_order": {"agree": 3, "disagree": 0}}, "PBEsol against r²SCAN+rVV10": {"on_each_member's_sign": {"agree": 3, "disagree": 0}, "on_each_pair's_order": {"agree": 3, "disagree": 0}, "mean_difference": -0.0167, "mean_absolute_difference_as_percent_of_the_mean_size": 4.8, "mean_absolute_difference_in_changes_between_members_as_percent_of_their_mean_size": 9.3}, "RPBE against r²SCAN+rVV10": {"on_each_member's_sign": {"agree": 3, "disagree": 0}, "on_each_pair's_order": {"agree": 3, "disagree": 0}, "mean_difference": -0.131, "mean_absolute_difference_as_percent_of_the_mean_size": 38.0, "mean_absolute_difference_in_changes_between_members_as_percent_of_their_mean_size": 8.0}}}, {"quantity": "Ehrlich–Schwoebel barrier, by exchange, in eV", "methods_and_checks": ["Plane-wave PAW in the DFT code. Sites and paths were searched on a learned potential that was corrected to each member's first method, and were converged in every semilocal one, while any hybrid's values are single points. The steps lie only four to six rows apart, and wider terraces weren't tried. That, the slab's thinness and its k-mesh can each move a small value by a large part of itself. An Ehrlich–Schwoebel barrier is the descent's saddle less that of the terrace's hop. Against 5 measured barriers along steps, r²SCAN+rVV10's median error is 35% (0.27 eV), and against 10 measured Ehrlich–Schwoebel barriers it is 0.15 eV (120% of their mean size), with 0.68 eV the worst. PBEsol's are 39% and 136%, and RPBE's 30% and 98%. Always guessing the median measured value would err by 18% and 0.05 eV (44%), so both miss our marks. It was noticed afterwards that one measured descent probably counts from a trap at the step's brink. Counted so, r²SCAN+rVV10's median error falls to 0.10 eV (85%), which still misses. Real steps have kinks, at which descent can be easier."], "members": [{"member": "a B step (with a triangular microfacet) of Au(111)", "r²SCAN+rVV10": 0.059, "PBEsol": 0.085, "RPBE": 0.057}, {"member": "a close-packed step of Au(100)", "r²SCAN+rVV10": -0.479, "PBEsol": -0.458, "RPBE": -0.429}, {"member": "an A step (with a square microfacet) of Au(111)", "r²SCAN+rVV10": -0.044, "PBEsol": -0.01, "RPBE": -0.058}], "agreement": {"margin": 0.02, "all methods": {"on_each_member's_sign": {"agree": 2, "disagree": 0, "too_close_to_tell": 1}, "on_each_pair's_order": {"agree": 3, "disagree": 0}}, "PBEsol against r²SCAN+rVV10": {"on_each_member's_sign": {"agree": 2, "disagree": 0, "too_close_to_tell": 1}, "on_each_pair's_order": {"agree": 3, "disagree": 0}, "mean_difference": 0.027, "mean_absolute_difference_as_percent_of_the_mean_size": 13.9, "mean_absolute_difference_in_changes_between_members_as_percent_of_their_mean_size": 2.4}, "RPBE against r²SCAN+rVV10": {"on_each_member's_sign": {"agree": 3, "disagree": 0}, "on_each_pair's_order": {"agree": 3, "disagree": 0}, "mean_difference": 0.0113, "mean_absolute_difference_as_percent_of_the_mean_size": 11.3, "mean_absolute_difference_in_changes_between_members_as_percent_of_their_mean_size": 11.9}}}, {"quantity": "energy at the step's foot, from the terrace, in eV", "methods_and_checks": ["Plane-wave PAW in the DFT code. Sites and paths were searched on a learned potential that was corrected to each member's first method, and were converged in every semilocal one, while any hybrid's values are single points. The steps lie only four to six rows apart, and wider terraces weren't tried. That, the slab's thinness and its k-mesh can each move a small value by a large part of itself. It is negative where the step's foot binds the adatom more strongly than the terrace does. It wasn't checked against measurements."], "members": [{"member": "a B step (with a triangular microfacet) of Au(111)", "r²SCAN+rVV10": -0.865, "PBEsol": -0.836, "RPBE": -0.591}, {"member": "a close-packed step of Au(100)", "r²SCAN+rVV10": -0.253, "PBEsol": -0.239, "RPBE": -0.127}, {"member": "an A step (with a square microfacet) of Au(111)", "r²SCAN+rVV10": -0.913, "PBEsol": -0.928, "RPBE": -0.648}], "agreement": {"margin": 0.02, "all methods": {"on_each_member's_sign": {"agree": 3, "disagree": 0}, "on_each_pair's_order": {"agree": 3, "disagree": 0}}, "PBEsol against r²SCAN+rVV10": {"on_each_member's_sign": {"agree": 3, "disagree": 0}, "on_each_pair's_order": {"agree": 3, "disagree": 0}, "mean_difference": 0.00933, "mean_absolute_difference_as_percent_of_the_mean_size": 2.9, "mean_absolute_difference_in_changes_between_members_as_percent_of_their_mean_size": 6.7}, "RPBE against r²SCAN+rVV10": {"on_each_member's_sign": {"agree": 3, "disagree": 0}, "on_each_pair's_order": {"agree": 3, "disagree": 0}, "mean_difference": 0.222, "mean_absolute_difference_as_percent_of_the_mean_size": 32.7, "mean_absolute_difference_in_changes_between_members_as_percent_of_their_mean_size": 22.4}}}, {"quantity": "adsorption energy at the step's foot, in eV", "methods_and_checks": ["Plane-wave PAW in the DFT code. Sites and paths were searched on a learned potential that was corrected to each member's first method, and were converged in every semilocal one, while any hybrid's values are single points. The steps lie only four to six rows apart, and wider terraces weren't tried. That, the slab's thinness and its k-mesh can each move a small value by a large part of itself. An adsorption energy is from the clean slab and the free atom, and is negative where the atom binds. Against 26 measured adsorption energies of metal atoms, nearly all on metals, r²SCAN+rVV10's median error is 26% (0.53 eV; always guessing the measured median gives 15%), and it binds too strongly in 21. That misses our mark of 10%."], "members": [{"member": "a B step (with a triangular microfacet) of Au(111)", "r²SCAN+rVV10": -3.978, "PBEsol": -3.902, "RPBE": -2.68}, {"member": "a close-packed step of Au(100)", "r²SCAN+rVV10": -4.014, "PBEsol": -3.967, "RPBE": -2.739}, {"member": "an A step (with a square microfacet) of Au(111)", "r²SCAN+rVV10": -4.077, "PBEsol": -4.021, "RPBE": -2.796}], "agreement": {"margin": 0.02, "all methods": {"on_each_member's_sign": {"agree": 3, "disagree": 0}, "on_each_pair's_order": {"agree": 3, "disagree": 0}}, "PBEsol against r²SCAN+rVV10": {"on_each_member's_sign": {"agree": 3, "disagree": 0}, "on_each_pair's_order": {"agree": 3, "disagree": 0}, "mean_difference": 0.0597, "mean_absolute_difference_as_percent_of_the_mean_size": 1.5, "mean_absolute_difference_in_changes_between_members_as_percent_of_their_mean_size": 29.3}, "RPBE against r²SCAN+rVV10": {"on_each_member's_sign": {"agree": 3, "disagree": 0}, "on_each_pair's_order": {"agree": 3, "disagree": 0}, "mean_difference": 1.28, "mean_absolute_difference_as_percent_of_the_mean_size": 31.9, "mean_absolute_difference_in_changes_between_members_as_percent_of_their_mean_size": 23.2}}}]}